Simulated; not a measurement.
{"formula": "Li3NbO4", "space_group": "P2/c", "property": "Seebeck coefficient against doping and temperature", "of": {"carriers": "holes"}, "method": {"name": "Boltzmann equation at a constant relaxation time, on r²SCAN's bands with spin–orbit coupling", "program": "The DFT code and BoltzTraP2 26.3.1", "known_error": "In our only tests with gaps over 1 eV in r²SCAN, on three oxides and TiCoSb, whose gaps reach 2.2 eV, it fell short of all 14 measured coefficients, typically by a third."}, "notes": ["BoltzTraP2 interpolated the bands from 254 k-points that symmetry leaves distinct, and misses further points near the edges by about 2 meV.", "Each mass is that of one parabolic band with as many holes and the same conductivity or Seebeck coefficient.", "The values without an axis are for grains of all orientations side by side. In so low a symmetry the axes are the conductivity's principal ones, which are found anew at each doping and temperature.", "While one sign of carrier conducts, the coefficient depends on how the relaxation time changes with energy, and not on its length. The second set of values has scattering in proportion to the density of states, which in doped crystals missed measurements by more, nearly always falling short, and sometimes had the wrong sign.", "Doping only moves the Fermi level in the static crystal's bands, which is crude at 10²¹ per cm³. Phonon drag and polarons are left out, and whether the crystal can be so doped or so heated isn't calculated.", "The remaining notes are on the crystal's structure and ground state.", "In a wide-gap oxide of Ti, V, Nb, Ta, Mo or W, the gap in r²SCAN is typically 0 to 15% below the measured edge of absorption, by our tests."], "caution": "Some of these results are doubtful; see the notes after them.", "structure": {"cell": {"a": 5.11, "b": 6.009, "c": 5.109, "beta": 108.78}, "sites": [["Li", "2e", 0, 0.0884, 0.25], ["Li", "2e", 0, 0.6283, 0.25], ["Li", "2f", 0.5, 0.8713, 0.25], ["Nb", "2f", 0.5, 0.3416, 0.25], ["O", "4g", 0.257, 0.136, 0.0172], ["O", "4g", 0.2749, 0.3901, 0.4976]], "relaxed_in": "r²SCAN", "starting_structure": "a calculated one from the Open Quantum Materials Database"}, "values": {"net_doping_per_cm3": [1e+18, 1e+19, 1e+20, 1e+21], "seebeck_coefficient_microvolt_per_K": {"300 K": [723, 525, 327, 136], "600 K": [809, 610, 413, 220], "900 K": [865, 667, 469, 274]}, "seebeck_coefficient_with_scattering_by_density_of_states_microvolt_per_K": {"300 K": [686, 487, 291, 98], "600 K": [757, 558, 360, 164], "900 K": [809, 610, 412, 216]}, "seebeck_coefficient_by_axis_microvolt_per_K": {"best conducting": {"300 K": [715, 517, 318, 120], "600 K": [784, 586, 388, 193], "900 K": [838, 640, 442, 248]}, "second": {"300 K": [735, 536, 340, 160], "600 K": [828, 630, 432, 239], "900 K": [875, 677, 478, 282]}, "third": {"300 K": [756, 559, 362, 192], "600 K": [885, 687, 489, 297], "900 K": [934, 736, 538, 341]}}, "conductivity_over_relaxation_time_1e18_per_ohm_m_s": {"300 K": [0.0099, 0.099, 0.98, 8.6], "600 K": [0.0064, 0.064, 0.64, 5.8], "900 K": [0.0046, 0.046, 0.46, 4.3]}, "conductivity_over_relaxation_time_by_axis_1e18_per_ohm_m_s": {"best conducting": {"300 K": [0.02, 0.2, 2.0, 17], "600 K": [0.011, 0.11, 1.1, 9.7], "900 K": [0.0071, 0.071, 0.71, 6.5]}, "second": {"300 K": [0.008, 0.08, 0.79, 7.2], "600 K": [0.006, 0.06, 0.6, 5.7], "900 K": [0.0046, 0.046, 0.46, 4.4]}, "third": {"300 K": [0.002, 0.02, 0.19, 1.9], "600 K": [0.0021, 0.021, 0.21, 2.1], "900 K": [0.0021, 0.021, 0.21, 2.1]}}, "fermi_level_below_the_valence_band_top_eV": {"300 K": [-0.16, -0.1, -0.04, 0.03], "600 K": [-0.38, -0.26, -0.14, -0.02], "900 K": [-0.63, -0.45, -0.27, -0.09]}, "conductivity_mass_in_electron_masses": {"300 K": [2.8, 2.8, 2.9, 3.3], "600 K": [4.4, 4.4, 4.4, 4.8], "900 K": [6.1, 6.1, 6.1, 6.5]}, "seebeck_mass_in_electron_masses": {"300 K": [5.9, 5.9, 5.9, 5.3], "600 K": [5.7, 5.7, 5.7, 5.7], "900 K": [5.9, 5.9, 5.9, 5.9]}, "highest_power_factor_over_relaxation_time_1e10_W_per_m_K2_s": {"300 K": 17, "600 K": 28, "900 K": 33}, "doping_at_that_power_factor_per_cm3": {"300 K": 6e+20, "600 K": 1e+21, "900 K": 1e+21}, "seebeck_coefficient_at_that_power_factor_microvolt_per_K": {"300 K": 179, "600 K": 220, "900 K": 274}, "gap_of_these_bands_eV": 4.4}, "ground_state": {"method": "r²SCAN", "program": "dft", "energy_above_hull_meV_per_atom": 6, "magnetic_order": "none"}, "notes_on_the_results": {"notes": ["The bands have a gap of 4.40 eV, against a gap of 4.40 eV without spin–orbit coupling.", "Within 0.3 eV of their top, the valence bands have maxima at a point near k = (0.07, 0, −0.26) (2 valleys), at a point near k = (0.35, 0.5, −0.46) (2 valleys, 0.08 eV lower), at a point near k = (0.55, 0.25, −0.32) (4 valleys, 0.10 eV lower), at Γ (one valley, 0.13 eV lower) and further off at other points. Here k is in the reciprocal axes of the conventional cell. Valleys with a barrier of under 15 meV between them count as one.", "The highest power factor is sought among the dopings of 10¹⁷ to 10²¹ per cm³ that give the coefficient the carriers' own sign, and leave the Fermi level within 0.5 eV of the gap. At 600 and 900 K it is still rising at one of those limits.", "The remaining notes are on the crystal's structure and ground state.", "The crystal lies 6 meV per atom above another structure of this formula, a measured one (COD 2009724) in space group I-43m."]}, "run_times": {"this_property": ["r²SCAN+SOC single point with band energies, 2 runs (16 atoms, 60 k-points): 15 s (bands at 87 k-points) and 31 s (bands at 203 k-points) on 16 vCPUs (AMD EPYC).", "BoltzTraP2, band interpolation and Boltzmann transport (16 atoms, 16 bands, 254 irreducible k-points): 5 s on 4 vCPUs (AMD EPYC).", "BoltzTraP2, band interpolation and search for valleys (16 atoms, 16 bands, 254 irreducible k-points): 2 s on 4 vCPUs (AMD EPYC).", "Together these used 13 vCPU-minutes."]}}